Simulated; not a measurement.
{"formula": "Ba3Pu2O7", "space_group": "C2/m", "property": "magnetic ordering temperature, exchange couplings and magnons", "method": {"name": "r²SCAN+U (U = 1 eV on Pu) fit to collinear orders' energies, with a classical Monte Carlo", "program": "The DFT code and UppASD 6.0.2", "known_error": "Our tests had too few crystals with such spins to give its error."}, "notes": ["These values belong to the calculated collinear order, which may well not be the real one, and another order would have others.", "The couplings are from the energies of collinear orders, with the relaxed crystal held. 22 runs were made, in cells of up to 48 atoms. The k-meshes have 12 to 24 points.", "The Curie–Weiss temperature is much rougher than an ordering temperature, and can have the wrong sign where couplings compete.", "With the same couplings, quantum spins S would have mean-field and Curie–Weiss temperatures (S + 1)/S times as large as these classical ones.", "With a U the couplings and magnons may still be too strong. Classical spins order too low, which can hide that in the temperature.", "The remaining notes are on the crystal's structure and ground state.", "An order of f orbitals can distort a crystal far more here than it really does.", "With spin–orbit coupling a gap in r²SCAN+U is usually too narrow, so it needn't be nearer the real one than the gap without.", "r²SCAN+U can choose the wrong magnetic order, or give one to a crystal that really has none."], "caution": "Some of these results are doubtful; see the notes after them.", "structure": {"cell": {"a": 6.284, "b": 6.231, "c": 11.531, "beta": 105.58}, "sites": [["Ba", "2a", 0, 0, 0], ["Ba", "4i", 0.1764, 0, 0.3738], ["Pu", "4i", 0.399, 0, 0.8006], ["O", "2b", 0, 0.5, 0], ["O", "4i", 0.2812, 0, 0.6016], ["O", "8j", 0.1496, 0.2491, 0.8041]], "relaxed_in": "r²SCAN+U (U = 1 eV on Pu)", "starting_structure": "a calculated one from the Alexandria database"}, "values": {"neel_temperature_K": null}, "ground_state": {"method": "r²SCAN+U", "program": "dft", "energy_above_hull_meV_per_atom": 25, "magnetic_order": "antiferromagnetic"}, "notes_on_the_results": {"notes": ["Because of the f moments of Pu, none of the figures below is given as a value.", "They are fitted to E = −Σ J e·e over pairs of unit vectors, so a positive J favours parallel spins. There are 12 couplings, out to 8.8 Å, which take in those of longer bonds. Of the couplings, 2 are too small to tell from none, and taken as none. The fit has no separate term for one bond within that reach, at 7.72 Å, so its coupling is either missing or taken in by others. The fit misses the energies by 0.01 meV per spin, where those energies span 5.9 meV per spin. The spins are Pu 4.0 μB, by the orders' net moments. Spin–orbit coupling is left out, and the functional describes the f moments of Pu badly, so what follows may be far from the truth.", "The chief couplings in meV, each with the first atom's number of such neighbours and how their spins lie: Pu–Pu −1.26 (4 at 4.43 Å, opposed), −0.77 (1 at 4.43 Å, opposed), −0.20 (2 at 6.24 Å, parallel), −0.15 (2 at 6.24 Å, parallel), −0.13 (2 at 6.28 Å, parallel), −0.05 (2 at 6.28 Å, parallel), −0.02 (2 at 7.37 Å, parallel), −0.02 (1 at 7.38 Å, opposed), −0.03 (1 at 7.66 Å, opposed), +0.04 (4 at 8.85 Å, parallel).", "All of one atom's couplings add up to: Pu +4.91 meV. In such a sum each counts as positive where it favours this order. In the model, parallel spins lie 5.8 meV per spin above this order, with the structure held.", "Cooled in UppASD, the model ends in another collinear order, 0.01 meV per spin below this order. That gain is 0.4% of the cooled state's energy. In that state the Pu–Pu pairs at 7.37 Å that are parallel in this order have a mean cosine of −1.00, and the Pu–Pu pairs at 7.38 Å that are opposed in this order have a mean cosine of +1.00. The gain is under twice what the fit misses its own energies by, so it doesn't show which state is really lower.", "In a classical Monte Carlo (UppASD) the cooled state orders at 9.9 K, against 19 K in mean field. That state isn't the collinear order that was calculated, but is nearly level with it and has no net moment either. In one direction its order has next to no stiffness, since its layers or chains are hardly coupled or since couplings cancel, and a lone layer or chain of such spins never quite orders. So the Monte Carlo's figure is only an estimate: the temperature at which the order spreads across the finite sample that was simulated, or across one of its layers. Whether and where the real crystal orders would depend on its anisotropy and on quantum fluctuations, which are left out. The Curie–Weiss temperature is −26 K for these classical spins.", "The remaining notes are on the crystal's structure and ground state.", "The crystal's relaxation began in space group I4/mmm with 12 atoms in the primitive cell, and didn't keep that symmetry.", "The crystal lies 25 meV per atom above another structure of this formula, one built by analogy in space group Cmcm.", "The ground state's moments on plutonium are the spins alone, without the orbital moments that spin–orbit coupling brings. The real moments on plutonium, and their order, may be quite different, or they may vanish.", "In rougher runs, whose k-points may differ, another magnetic order lies only 1.9 meV per Pu above the one that is given, and has a gap in r²SCAN+U that is about 0.4 eV narrower."]}, "run_times": {"this_property": ["r²SCAN+U single point, 22 runs (spin-polarised): from 28 s (24 atoms, 24 k-points) to 2.0 min (48 atoms, 12 k-points) on 16 vCPUs, summing to 26 min.", "UppASD, classical Heisenberg Monte Carlo temperature scan with the model's ground state (4 spins and 42 couplings per cell, supercells of some thousands of spins): 66 s on 16 vCPUs (Intel Xeon).", "Together these used 7.3 vCPU-hours."]}}